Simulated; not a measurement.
{"formula": "Cu2GaAlSe2S2", "space_group": "C2", "property": "effective masses", "method": {"name": "r²SCAN without spin–orbit coupling or phonons, as the bare bands' conductivity masses, averaged over each edge's carriers at 300 K", "program": "The DFT code and BoltzTraP2 26.3.1", "known_error": "In our tests against HSE06 with spin–orbit coupling, r²SCAN's mean masses were 8% off for the electrons of 12 semiconductors and 13% off for the holes of nine, which were mostly too light."}, "notes": ["A carrier's mass is the harmonic mean over directions.", "The distance to the next band is the least at one k-point, among the states within 0.1 eV of the edge.", "The remaining notes are on the crystal's structure and ground state.", "r²SCAN puts Cu's and Ag's filled d levels too high, so such a compound's gap is typically 0.6 to 1.1 eV too narrow, and can close."], "structure": {"cell": {"a": 7.705, "b": 10.789, "c": 5.462, "beta": 135.11}, "sites": [["Cu", "2a", 0, 0, 0], ["Cu", "2b", 0, 0.2796, 0.5], ["Ga", "2a", 0, 0.5131, 0], ["Al", "2b", 0, 0.7712, 0.5], ["Se", "4c", 0.2441, 0.1417, 0.9971], ["S", "4c", 0.249, 0.8898, 0.5073]], "relaxed_in": "r²SCAN", "starting_structure": "a calculated one from the Materials Project"}, "values": {"electron_mass_mₑ": 0.19, "electron_masses_by_direction_mₑ": {"at 19° from the normal to the bc plane": 0.18, "along b": 0.19, "at 19° from c": 0.2}, "electron_density_of_states_mass_mₑ": 0.18, "effective_density_of_conduction_states_at_300_K_per_cm3": 2e+18, "conduction_bottom_at": "Γ", "distance_to_the_next_conduction_band_eV": 0.89, "hole_mass_mₑ": 1.0, "hole_masses_by_direction_mₑ": {"along b": 0.85, "at 14° from the normal to the ab plane": 1.1, "at 14° from a": 1.3}, "hole_density_of_states_mass_mₑ": 1.2, "effective_density_of_valence_states_at_300_K_per_cm3": 3.2e+19, "valence_top_at": "Γ", "distance_to_the_next_valence_band_eV": 0.03}, "ground_state": {"method": "r²SCAN", "program": "dft", "energy_above_hull_meV_per_atom": 30, "magnetic_order": "none"}, "run_times": {"this_property": ["r²SCAN single point with band energies (8 atoms, 75 k-points, bands at 103 k-points): 20 s on 4 vCPUs (AMD EPYC).", "r²SCAN single point with band energies, 4 runs (8 atoms, 75 k-points): from 19 s (bands at 259 k-points) to 26 s (bands at 320 k-points) on 16 vCPUs (Intel Xeon), summing to 88 s.", "BoltzTraP2, band interpolation and Boltzmann transport (8 atoms, 4 bands, 620 irreducible k-points): 9 s on 4 vCPUs (AMD EPYC).", "Together these used 25 vCPU-minutes."]}}